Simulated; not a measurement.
{"formula": "Ba2VN3", "space_group": "Cmce", "property": "large polarons", "method": {"name": "r²SCAN, by Fröhlich's model and Feynman's solution of it, from the band masses, the Born charges and the vibrations at Γ", "program": "dft", "known_error": "In our tests on six simple semiconductors and halides, the electrons' coupling lay within 20% of the value that follows from measurements in five (listed by Devreese, arXiv:cond-mat/0004497) and was half of it in CuCl (whose measured phonon we took from memory), and holes, edges of d or f bands and compounds of Pb, Bi or Po weren't tested."}, "notes": ["Masses are in electron masses, at the polar phonons' energy from each band edge, and α is the Fröhlich coupling. The model leaves out short-range forces, which can trap a carrier whatever its α.", "The remaining notes are on the crystal's structure and ground state.", "The gap in r²SCAN is typically 20 to 30% too narrow, by our tests."], "caution": "The crystal's structure or ground state is in some doubt; see the notes after the results.", "structure": {"cell": {"a": 5.885, "b": 11.576, "c": 12.998}, "sites": [["Ba", "8f", 0, 0.0558, 0.1456], ["Ba", "8f", 0, 0.1411, 0.5775], ["V", "8f", 0, 0.245, 0.3321], ["N", "8e", 0.25, 0.277, 0.25], ["N", "8f", 0, 0.0961, 0.3658], ["N", "8f", 0, 0.1665, 0.9426]], "relaxed_in": "r²SCAN", "starting_structure": "a calculated one from the Materials Project"}, "values": {"electron_frohlich_coupling": 1.92, "electron_polaron_binding_meV": 85, "electron_polaron_mass_m_e": 1.1, "hole_frohlich_coupling": 2.64, "hole_polaron_binding_meV": 118, "hole_polaron_mass_m_e": 2.8, "mean_longitudinal_polar_phonon_meV": 43}, "ground_state": {"method": "r²SCAN", "program": "dft", "energy_above_hull_meV_per_atom": 0, "magnetic_order": "none"}, "notes_on_the_results": {"notes": ["ε∞ is 6.43 and ε₀ is 21.3, and 1/ε∞ − 1/ε₀, as a mean over directions, is 0.108. The longitudinal polar modes that screen most lie between 19 and 101 meV. One mean stands for them only roughly.", "Electrons, at Γ: the conductivity mass is 0.70, and α uses ⟨√m⟩² = 0.88. Summed over the polar modes, α is 1.92, and with a mean phonon of 43 meV the length √(ħ/2mω) is 10.0 Å. The polaron is bound by 85.2 meV, and its mass is 1.1. With the band's anisotropy, the coupling is taken to add to the polaron's mass as α = 2.48 would in a round band. By direction and band, the masses run from about 0.32 to 2.3 or more, so one mass stands for them only roughly.", "Holes, at Γ: the conductivity mass is 1.6, and α uses ⟨√m⟩² = 1.6. Summed over the polar modes, α is 2.64, and with a mean phonon of 43 meV the length √(ħ/2mω) is 7.3 Å. The polaron is bound by 118 meV, and its mass is 2.8.", "The remaining notes are on the crystal's structure and ground state.", "Learned potentials relaxed some other structures of this formula and put them higher, and DFT didn't calculate them, so one may still be lower."]}, "run_times": {"this_property": ["r²SCAN DFPT Γ-point phonons, permittivity and Born charges with their ground state (24 atoms, 48 k-points, further k-points of its own for the field's response): 1.9 min on 16 vCPUs (AMD EPYC).", "r²SCAN single point with band energies (24 atoms, 24 k-points, bands at 56 k-points): 17 s on 16 vCPUs (AMD EPYC).", "r²SCAN single point with band energies, 5 runs (24 atoms, 24 k-points): from 14 s (bands at 6 k-points) to 23 s (bands at 11 k-points) on 4 vCPUs (AMD EPYC), summing to 85 s.", "Together these used 41 vCPU-minutes."]}}